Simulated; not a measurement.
{"formula": "Sr2YSbO6", "space_group": "P2_1/c", "property": "point defect", "of": {"defect": "Sr vacancy"}, "method": {"name": "r²SCAN supercell at one k-point, searched from several starting structures in PBEsol, corrected for its size, and set against HSE06's band edges", "program": "VASP 6.6.1, with our DFT code for the band edges and the permittivity, and pydefect 0.10.1 for the correction", "known_error": "This sort of defect wasn't checked systematically, but donors' levels deeper than 0.1 eV were 0.4 eV from measured ones on average, and anion vacancies' 0.6 eV, and localised holes were up to 0.8 eV too deep; formation energies were 0.5 eV off for Schottky and Frenkel pairs, nearly all in halides, and a like calculation of neutral oxygen vacancies was 0.8 eV off."}, "notes": ["Charges from +4 to −2 were calculated, in a supercell of 80 atoms whose images lie 11.6 Å apart. There, at one mean-value k-point, away from Γ, VASP relaxed 60 defect structures with PBEsol, and then, with r²SCAN, the best at each charge that the defect held. A relaxation stops, often at its first step in the second functional, once it is predicted to gain under 4 meV more in the first or 8 meV in the second, and that gain is counted. One that runs out of steps may have up to 50 meV left. The size correction (after Kumagai and Oba) uses a static permittivity of 15.4 to 17.5 by axis.", "At a charge of 0 or above, the vacancy's holes can bond the anions around it in many ways. So further starting structures brought those anions together, or moved one towards the empty site. The most promising new structures, if any, were also relaxed in r²SCAN, and count where it finds them clearly lower. A still lower one isn't ruled out.", "The remaining notes are on the crystal's structure and ground state.", "The gap in r²SCAN is typically 20 to 30% too narrow, by our tests."], "caution": "Some of these results are doubtful; see the notes after them.", "structure": {"cell": {"a": 5.814, "b": 5.865, "c": 10.07, "beta": 125.03}, "sites": [["Sr", "4e", 0.2583, 0.0328, 0.7505], ["Y", "2a", 0, 0, 0], ["Sb", "2d", 0.5, 0, 0.5], ["O", "4e", 0.1893, 0.0201, 0.2651], ["O", "4e", 0.2683, 0.7008, 0.039], ["O", "4e", 0.3438, 0.228, 0.0414]], "relaxed_in": "r²SCAN", "starting_structure": "a calculated one from the Materials Project"}, "values": {"host_band_gap_eV": 5.77, "stable_charges": null, "transition_levels": [{"charges": "+4/+1", "above_valence_band_eV": 0.09, "below_conduction_band_eV": 5.68}, {"charges": "+1/0", "above_valence_band_eV": null, "below_conduction_band_eV": null}, {"charges": "0/-1", "above_valence_band_eV": null, "below_conduction_band_eV": null}, {"charges": "-1/-2", "above_valence_band_eV": 1.48, "below_conduction_band_eV": 4.29, "kind": "hole localised at the defect"}], "formation_energy_with_fermi_level_at_valence_band_top_eV": {"+4": 2.87, "+2": 3.15, "+1": 3.14, "0": null, "-1": 5.0, "-2": 6.48}, "formation_energy_with_fermi_level_in_mid_gap_eV": 0.71, "growth_for_these_energies": {"favours_the_defect": "most", "chemical_potentials_from_elements_at_0_K_eV": {"Sr": -5.63}, "in_equilibrium_with": ["O₂ gas at 1000 K and 1 bar", "solid Y₃SbO₇ from the Materials Project", "solid Sr₂Sb₂O₇ from the Materials Project"]}, "opposite_growth": {"chemical_potentials_from_elements_at_0_K_eV": {"Sr": -2.82}, "in_equilibrium_with": ["elemental Sb", "solid SrO from the Materials Project", "solid SrY₂O₄ from the Materials Project"], "adds_to_formation_energy_eV": 2.8}, "unpaired_electrons": {"+4": 0, "+1": 1, "0": 0, "-1": 1, "-2": 0}, "capture_of_a_carrier": {"charge_before": -1, "captures": "electron", "zero_phonon_line_eV": 4.29, "relaxation_energy_eV": 1.28, "mean_phonon_energy_meV": 53, "huang_rhys_factor": 24.2, "classical_barrier_to_nonradiative_capture_eV": 1.78, "emission_peak_if_radiative_eV": 3.01, "emission_width_at_300_K_eV": 0.7}}, "ground_state": {"method": "r²SCAN", "program": "our DFT code", "energy_above_hull_meV_per_atom": 0, "magnetic_order": "none"}, "notes_on_the_results": {"notes": ["Aligned by the mean electrostatic potential, HSE06's valence-band top lies 0.80 eV below r²SCAN's, and its conduction-band bottom 0.23 eV above r²SCAN's, whose gap is 4.74 eV with the supercell's settings. These values leave out spin–orbit coupling, which hardly changes the ground state's gap. Unless it is said below, a deep level stays put while those edges move, so its depth changes by that edge's shift.", "The level (+4/+1) is where those two charges cross, but the charge +3 may be stable between them, since no state was found that holds its electron, but with a calculated band mass of 0.45 free-electron masses that would be bound too tightly for a hydrogen-like model. Whatever that state's energy, the charges +4 and +2 cross 0.14 eV above the valence-band top and 5.64 eV below the conduction-band bottom. The charge of +1 may not be stable at all, since the state at a charge of +3 may lie lower. The charges' crossing (+1/−2) lies 1.11 eV above the valence-band top. At the level (−1/−2) the hole is localised on a single O (one with 1 Sb, 3 Sr and 1 Y neighbours). Its energy is taken from the orbital that it empties, in the distorted cell with that orbital filled, since r²SCAN would spread it out, and moves with the valence-band top from r²SCAN to HSE06.", "At a charge of −2, its 8 nearest O (at first 2.53 to 2.93 Å away) move about 0.2 Å outwards. At a charge of +1, with one unpaired electron and 90% of the atoms' spin on two O, one O atom nearby moves 1.2 Å, and then has 1 O at 1.35 Å, while one other O atom moves 0.9 Å. At a charge of +4, one O atom nearby moves 2.4 Å towards the site, and then has 2 O at 1.49 Å, while one other O atom moves 1.4 Å, and 5 atoms have between them formed 3 O–O bonds of 1.49 Å. At a charge of −1 the defect has the localised hole. 67% of its orbital is on one O, with 21% on another O nearby. The first O's bond to Sb, of 1.96 Å, lengthens by 0.06 Å, its bond to Y, of 2.17 Å, lengthens by 0.17 Å, and its 3 bonds to Sr, of 2.63 to 3.21 Å, change by between −0.01 and +0.21 Å. Farther out, one O at 2.70 Å moves most, by 0.27 Å inwards.", "At a charge of +2 it or the atoms near it can rearrange, but the best such structure that was found misses being stable by 0.09 eV where it comes nearest: one O atom nearby moves 2.2 Å towards the site, and then has 2 O at 1.49 Å.", "At a charge of −1 the defect can capture an electron from the conduction-band bottom, which frees 4.29 eV. The atoms then move, by 3.1 amu^½ Å in mass-weighted distance, and give 1.28 eV to phonons, so the emission peaks at 3.01 eV. Of that relaxation, 0.35 eV is the correction for the cell's size, mostly for the ions' polarisation beyond it. The motion and its forces are only those within the cell. By the forces that set off that motion, the phonons' mean energy is 53 meV, and so the Huang–Rhys factor is 24. That makes the band 0.61 eV wide at half its height in the cold, and 0.70 eV at 300 K. The two states' parabolas cross 1.8 eV up, which is the classical barrier to capture without light. Any error in HSE06's gap passes into these energies. Stiff modes rule the phonons' mean energy, so the Huang–Rhys factor is a lower bound. The electron is taken from its band's edge, though by this method it first traps itself in this crystal, by 0.75 eV, which would lower the zero-phonon line by as much. In our tests in GaN, this method's emission peaks were 0.15 to 0.9 eV too low.", "These further numbers aren't settled. A state at a charge of +3 isn't counted, since this method can't put a further, loosely held hole on the same footing as the trapped first one. If it is counted, then by r²SCAN's own states, at +4, +3, +2, +1, 0, −1 and −2, without the trapped one, (+4/+1) lies 0.09 eV above the valence-band top, and the metastable (+4/+3) lies 2.13 eV above the valence-band top.", "The closed shell at a charge of 0 came out unstable beside a stable open one, from whose structure it wasn't started. So a lower form or spin of it may have been missed, and its energy and levels aren't settled. With the Fermi level at the valence-band top, Y on Sr's site and a distant vacancy of Y together cost 2.4 eV less, so there this vacancy may turn into such a pair. By this method a hole also traps itself in the perfect crystal, by 0.66 eV, so no more than the rest of its depth binds it to the defect.", "These numbers aren't settled, and are only for information. The charges that came out stable are +4, +1, −1 and −2. With the Fermi level at the valence-band top, the formation energy came out at 4.52 eV at a charge of 0. Counted from the valence-band top, the runs put the level (+1/−1) at 0.93 eV.", "O₂ is taken as no richer than at 1000 K and 1 bar, and all else is at 0 K. With the Fermi level less than 2.53 eV below the conduction-band bottom its energy is below zero, so it would form until it had pushed the Fermi level back.", "The level (+4/+1) lies inside r²SCAN's own valence band, and would leave the gap if it moved with that edge to HSE06's. The level (+4/+1) lies so near the valence-band top that the charge +4 may not be stable. By this method, the last hole at a charge of +4 is bound hardly more deeply, if at all, than one that traps itself in the perfect crystal, which gains 0.66 eV with its self-interaction avoided. So it may belong or pass to the host, and that charge may not be stable. Its structure at a charge of 0 isn't described here, and may differ by bonds that are broken or made. Only the nearest neighbours are listed, so longer bonds may be left out. HSE06 often makes so wide a gap too narrow, by a few tenths of an eV or, in the widest, by over 2 eV, so levels may lie further from one edge or both than is given, and one just inside the true gap may be missed. The edges' error also passes into the formation energies of charged states, and of those with a shallow or localised carrier.", "The remaining notes are on the crystal's structure and ground state.", "Learned potentials relaxed some other structures of this formula and put them higher, and DFT didn't calculate them, so one may still be lower."]}, "run_times": {"this_property": ["Our DFT code, r²SCAN single point (20 atoms, 36 k-points): 12 s on 4 vCPUs (AMD EPYC).", "Our DFT code, HSE06 single point with band energies (20 atoms, 24 k-points, bands at 4 k-points): 97 s on 16 vCPUs (AMD EPYC).", "Our DFT code, r²SCAN single point with band energies (20 atoms, 64 k-points, bands at 4 k-points): 16 s on 4 vCPUs (AMD EPYC).", "Our DFT code, r²SCAN DFPT Γ-point phonons, permittivity and Born charges with their ground state (20 atoms, 36 k-points, further k-points of its own for the field's response): 40 s on 16 vCPUs (AMD EPYC).", "pydefect, finite-size charge corrections, 53 runs: 2 to 4 s each on 4 vCPUs, summing to 2.3 min.", "Its runs, timed or not, include those on the perfect crystal, and any on an element, but not those behind its hull of competing phases."]}}